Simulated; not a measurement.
{"formula": "VMo2Si6", "space_group": "C222", "property": "relaxed structure and formation energy", "method": {"name": "r²SCAN", "program": "dft", "known_error": "On magnetic metals in our tests, it missed measured formation enthalpies by 0.08 eV per atom and volumes by 2% on average. Its competing phases and elements may have used any of our builds. Put on one zero, their energies agreed within 0.13 meV per atom in nine of ten, but about one magnetic run in fifty ended in another state."}, "notes": ["A learned potential took the relaxation's first steps, and DFT finished it. No distortion of lower symmetry was looked for, except any that an order of spins or orbitals brings, so the crystal may be unstable against one.", "The hull is built from a list of measured and predicted phases of these elements, in the same method. Most of those were relaxed by a learned potential and then loosely by DFT, which in a few left the potential's cell as it was.", "In our tests the cohesive energies of 22 transition metals missed by 0.4 eV per atom on average, and a compound carries its elements' errors in proportion.", "The states at the Fermi level are averaged over about 0.1 eV.", "A label such as Si1 counts that element's sites, in the structure's order.", "The formation energy is relative to bcc V, bcc Mo and diamond Si.", "Our list of phases has no other structure of this formula, so none was compared."], "caution": "Some of these results are doubtful; see the notes after them.", "structure": {"cell": {"a": 4.579, "b": 7.955, "c": 6.448}, "sites": [["V", "2a", 0, 0, 0], ["Mo", "4k", 0.25, 0.25, 0.6662], ["Si", "4g", 0, 0.3389, 0], ["Si", "8l", 0.2473, 0.4194, 0.3286]], "relaxed_in": "r²SCAN", "before_relaxation": {"source": "a calculated one from the Alexandria database", "space_group": "C222", "cell": {"a": 4.612, "b": 8.01, "c": 6.484}, "sites": [["V", "2a", 0, 0, 0], ["Mo", "4k", 0.25, 0.25, 0.6665], ["Si", "4g", 0, 0.3391, 0], ["Si", "8l", 0.2472, 0.4193, 0.3287]]}}, "values": {"formation_energy_eV_per_atom": -0.449, "energy_above_hull_meV_per_atom": 20, "cohesive_energy_eV_per_atom": 5.33, "band_gap_eV": 0.0, "states_at_fermi_level_per_eV_per_atom": 0.25, "unenhanced_sommerfeld_coefficient_mJ_per_K2_per_mol_of_atoms": 0.58, "density_g_per_cm3": 5.82, "volume_Å3_per_atom": 13.05, "magnetic_order": "antiferromagnetic", "kind_of_order_is_decided_in_this_method": false, "net_moment_μB_per_formula_unit": 0.0, "dimensions_of_bonding": 3, "is_polar": false, "nearest_neighbours_Å": {"Si–Si": 2.49, "V–Si": 2.5, "Mo–Si": 2.54}, "neighbours": {"V": "10 Si (4 at 2.50, 4 at 2.62 and 2 at 2.70 Å) and 4 Mo at 3.15 Å", "Mo": "10 Si at 2.54 to 2.67 Å, 2 Mo at 3.14 Å and 2 V at 3.15 Å", "Si1": "5 Si (2 at 2.49, 1 at 2.56 and 2 at 2.69 Å), 2 Mo at 2.54 Å and 3 V (2 at 2.62 and 1 at 2.70 Å)", "Si2": "5 Si at 2.49 to 2.70 Å, 1 V at 2.50 Å and 4 Mo at 2.56 to 2.67 Å"}, "lowest_mixture_of_other_formulas": [{"formula": "MoSi2", "space_group": "I4/mmm", "share_of_atoms": 0.667, "formation_energy_eV_per_atom": -0.471, "structure_is_from": "the Materials Project"}, {"formula": "VSi2", "space_group": "P6_222", "share_of_atoms": 0.333, "formation_energy_eV_per_atom": -0.464, "structure_is_from": "the Materials Project"}], "energy_above_that_mixture_meV_per_atom": 20}, "notes_on_the_results": {"notes": ["The relaxed crystal is itself among the listed phases, one from Alexandria.", "The magnetic order is undecided, since the lowest states are too close to rank with confidence. Only some starts reach its moments, and DFT often gives such a metal moments that the real one lacks, so this one's may not be real.", "It has no gap, as the valence and conduction bands overlap, by at least 0.34 eV."]}, "run_times": {"relaxation_and_ground_state": ["The learned potential PET-OMat, first guess at the structure, which DFT may not use (9 atoms): 8 s on 4 vCPUs (AMD EPYC).", "r²SCAN single point, 8 runs (9 atoms): from 9 s (320 k-points, light settings) to 20 s (320 k-points, spin-polarised, light settings) on 4 vCPUs (AMD EPYC), summing to 1.9 min.", "r²SCAN single point, 6 runs (18 atoms, spin-polarised): from 12 s (160 k-points, light settings) to 47 s (384 k-points) on 16 vCPUs (AMD EPYC), summing to 2.3 min.", "r²SCAN relaxation, 2 runs (9 atoms, 320 k-points, spin-polarised, 5 steps): 12 to 13 s each on 16 vCPUs (AMD EPYC).", "r²SCAN single point with band energies, 3 runs (18 atoms, 384 k-points, spin-polarised): from 58 s (bands at 66 k-points) to 91 s (bands at 314 k-points) on 16 vCPUs (AMD EPYC), summing to 3.5 min.", "Together these used 1.8 vCPU-hours."]}}